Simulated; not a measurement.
{"formula": "Cr3Fe4", "space_group": "I4/mmm", "property": "magnetic moments under pressure", "method": {"name": "r²SCAN, from cells of slightly less and more volume with the shape and atoms relaxed, at 0 K", "program": "dft", "known_error": "In our tests of r²SCAN on three strongly magnetic metals, the net moment's fall with pressure was within 12% of the measured one in two of them, but three times too small in YFe₂, and in 29 crystals whose d ln m/d ln V was 1 or more, another meta-GGA found no magnetic order in half, and typically differed by a factor of two in the rest."}, "notes": ["r²SCAN can give V, Cr or Mn moments that are too large, or that the real metal lacks, and may then make it far too soft. In one test, on ten metals in which a third or more of the atoms were of those elements and had at least 1 μB, three bulk moduli were 24 to 43% below the measured ones, and the rest within 18%.", "The remaining notes are on the crystal's structure and ground state.", "r²SCAN puts the magnetic metals Cr, Fe and Co too low in energy beside many of their compounds, so one that has been made can seem unstable, most of all where that element is among its competing phases.", "r²SCAN can give a metal moments that are too large, or that the real one lacks, and can choose the wrong order."], "caution": "Some of these results are doubtful; see the notes after them.", "values": {"log_moment_slope_with_log_volume": 1.48, "hydrostatic_bulk_modulus_GPa": 120}, "structure": {"cell": {"a": 2.919, "c": 20.065}, "sites": [["Cr", "2a", 0, 0, 0], ["Cr", "4e", 0, 0, 0.2864], ["Fe", "4e", 0, 0, 0.1392], ["Fe", "4e", 0, 0, 0.4284]], "relaxed_in": "r²SCAN", "starting_structure": "a calculated one from the Alexandria database"}, "ground_state": {"method": "r²SCAN", "program": "dft", "energy_above_hull_meV_per_atom": 164, "magnetic_order": "antiferromagnetic"}, "notes_on_the_results": {"notes": ["With 2% less and more volume (steps of 0.02 in ln V), and the shape and atoms relaxed, in the same magnetic order, the pressure changes by +2.52 and −2.29 GPa, which is a bulk modulus of 120 GPa. Each 1% of volume changes a by 0.27% and c by 0.45%.", "The integral of the spin density's size, which is 2.70 μB per atom, changes by −3.03% when squeezed and by +2.88% when stretched, so d ln m/d ln V is 1.48.", "Its elastic constants didn't settle whether the structure is mechanically stable, and these results are for it with its symmetry kept."]}, "run_times": {"this_property": ["r²SCAN relaxation in a fixed cell, 5 runs (14 atoms, 576 k-points, spin-polarised): from 22 s (2 steps) to 38 s (3 steps) on 16 vCPUs (Intel Xeon), summing to 2.7 min."]}}